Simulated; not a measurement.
{"material": "amorphous Sn₇₂Mg₂₈ oxide", "family": "amorphous oxide semiconductors", "design": {"base": "Sn", "second": "Mg", "second_percent": 28, "third": null, "third_percent": 0, "fourth": null, "fourth_percent": 0}, "nominal_atomic_percent": {"Mg": 10.29, "O": 63.24, "Sn": 26.47}, "method": "The learned potential PET-MAD-S 1.6 cooled 6 melts of about 98 atoms (starting temperature 3500 to 3700 K) at 77 to 240 K/ps, with its pressure corrected to DFT's, to 45% of their starting temperature, and then to 300 K in a few ps. r²SCAN+rVV10 then relaxed each glass's atoms and volume at 0 K. Springs kept the hot anions from pairing. So fast a quench leaves more disorder than a real glass has, and the composition may really crystallise or unmix. VASP then calculated the cells in r²SCAN+rVV10 at one k-point, without spin. A cell counts as relaxed if no force is over 0.15 eV/Å. A learned potential proposes how the ions follow a strain or a field, and directions in which it slides are pinned. That can leave one cell's modulus a fifth too high. The moduli are Voigt's averages, an upper bound. Neighbours are counted within 1.32 times the cation's usual distance to its three nearest anions, and their means are over the cations. The mean bond length averages each kind of bond's median. The formation energy is from the elements' crystals and molecules, whose runs had their own cutoff and k-meshes, with no correction. The electrons' responses are plain r²SCAN's. ε∞ is from our DFT code, by perturbation theory on a 3×3×3 mesh, with the cells as VASP had relaxed them. The ions' part of κ is VASP's, with Born charges from a finite field at one k-point. The spectrum is VASP's, of independent electrons on a 3×3×3 mesh, with the empty bands raised by HSE06's shift. Tauc's line is fitted where α is 30,000 to 200,000 per cm, and no gap is given where it ends well below the cells' lowest transitions. The index is at 633 nm, from our DFT code's ε∞, with that spectrum's dispersion.", "check_against_measurements": {"summary": "Against measurements on dense films and bulk glasses of oxides and oxynitrides, this method's mean error, and its root-mean-square error in a change, were: density 1% low and 5% (45 cases); Young's modulus 18% low and 21% (29 cases); index 1% high and 3% (34 cases); dielectric constant κ 3% low and 37% (76 cases); Tauc gap 13% low and 23% (31 cases, and 1 with no value). Over amorphous materials of all sorts, they were 1% high and 2% for 50 bond lengths, and 1% high and 13% for 53 coordination numbers. No formation energy or thermal conductivity was compared. Those cases had ε∞ from VASP's finite field at one k-point, so the index and κ with our DFT code's ε∞ haven't been compared with measurements.", "properties": {"density": {"bar": "met", "least_change_taken_as_resolved": "12%"}, "Young's modulus": {"bar": "missed, with an error in a change of 21% (23% among films), against a bar of 11% and 64% for predicting no change", "least_change_taken_as_resolved": "26%"}, "refractive index": {"bar": "missed, with an error in a change of 4.1% among films, against a bar of 3.5% and 19% for predicting no change", "least_change_taken_as_resolved": "7%"}, "dielectric constant κ": {"bar": "missed, with an error in a change of 37% (45% among films), against a bar of 15% and 90% for predicting no change", "least_change_taken_as_resolved": "57%"}, "mean bond length": {"bar": "missed, with an error in a change of 2.7% among films, against a bar of 2% and 22% for predicting no change", "least_change_taken_as_resolved": "4%"}, "mean coordination number": {"bar": "missed, with an error in a change of 13% (15% among films), against a bar of 10% and 69% for predicting no change", "least_change_taken_as_resolved": "17%"}}}, "density_g_per_cm3": {"mean": 5.816, "standard_error": 0.026, "cells": 6}, "youngs_modulus_gpa": {"mean": 131.972, "standard_error": 3.777, "cells": 5}, "refractive_index": {"mean": 2.013, "standard_error": 0.004, "cells": 4}, "static_dielectric_constant": {"mean": 13.119, "standard_error": 0.748, "cells": 4}, "tauc_gap_ev": {"mean": 2.684, "standard_error": 0.021, "cells": 4}, "mean_coordination": {"mean": 5.599, "standard_error": 0.025, "cells": 6}, "mean_bond_length_angstrom": {"mean": 2.06, "standard_error": 0.002, "cells": 6}, "formation_energy_ev_per_atom": {"mean": -2.005, "standard_error": 0.004, "cells": 6}, "reuss_lower_bound_on_youngs_modulus_gpa": 124.809, "neighbours": {"Mg": {"O": {"number": 5.18, "median_distance_angstrom": 2.053}}, "O": {"Mg": {"number": 0.847, "median_distance_angstrom": 2.053}, "Sn": {"number": 2.41, "median_distance_angstrom": 2.062}}, "Sn": {"O": {"number": 5.763, "median_distance_angstrom": 2.062}}}, "spectrum": {"note": "Near and below the gap it includes the defect states that so fast a quench leaves.", "photon_energy_ev": [1.7, 2.2, 2.7, 3.2, 3.7, 4.2, 4.7, 5.2, 5.7], "epsilon_2": [0.0, 0.0, 0.018, 0.119, 0.398, 0.744, 1.057, 1.277, 1.547]}, "notes_on_the_results": {"remarks": ["1 of the 6 melts showed Bragg peaks at first, and ended amorphous only when cooled again, faster.", "Cell 1 gave no elastic constants. They came out unstable, which this method's noise can cause.", "HSE06's highest filled and lowest empty levels at Γ, which may be a defect's, lie 2.61, 2.77, 2.57, 2.39 eV apart in the cells. It puts the six levels on each side of the gap 1.13 eV further apart, on average, than r²SCAN does.", "Tauc's line is fitted to the cells' mean r²SCAN spectrum of independent electrons, raised by that much, where α is 30,000 to 200,000 cm⁻¹. α first reaches 10,000 cm⁻¹ at 3.25 eV and 100,000 cm⁻¹ at 4.55 eV.", "The cells' own indices are 2.022, 2.009, 2.007, 2.015, and those cells' mean density is 5.777 g/cm³."]}, "run_times": ["r²SCAN response to a field in our DFT code, 4 runs (98 atoms): 24 to 28 s each on one H100."]}